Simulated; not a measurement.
{"material": "amorphous Hf₅₁Ti₄₉ oxide", "family": "amorphous high-κ oxides", "design": {"base": "Hf", "second": "Ti", "second_percent": 49, "third": null, "third_percent": 0, "fourth": null, "fourth_percent": 0, "nitrogen": 0}, "nominal_atomic_percent": {"Hf": 17.0, "O": 66.67, "Ti": 16.33}, "method": "One cell of this glass, which learned potentials quenched from the melt and DFT then relaxed. One cell's values scatter about the glass's. Springs kept the hot anions from pairing. So fast a quench leaves more disorder than a real glass has, and the composition may really crystallise or unmix. VASP then calculated the cells in r²SCAN+rVV10 at one k-point, without spin. A cell counts as relaxed if no force is over 0.15 eV/Å. A learned potential proposes how the ions follow a strain or a field, and directions in which it slides are pinned. That can leave one cell's modulus a fifth too high. The moduli are Voigt's averages, an upper bound. Neighbours are counted within 1.32 times the cation's usual distance to its three nearest anions, and their means are over the cations. The mean bond length averages each kind of bond's median. The formation energy is from the elements' crystals and molecules, whose runs had their own cutoff and k-meshes, with no correction. The electrons' responses are plain r²SCAN's. The spectrum is of independent electrons on a finer mesh, with the empty bands raised by HSE06's shift. Tauc's line is fitted where α is 30,000 to 200,000 per cm, and no gap is given where it ends well below the cells' lowest transitions. The index is at 633 nm, from ε∞ in a finite field, with that spectrum's dispersion.", "check_against_measurements": {"summary": "Against measurements on dense films and bulk glasses of oxides and oxynitrides, this method's mean error, and its root-mean-square error in a change, were: density 1% low and 5% (45 cases); Young's modulus 18% low and 21% (29 cases); index 1% high and 3% (34 cases); dielectric constant κ 3% low and 37% (76 cases); Tauc gap 13% low and 23% (31 cases, and 1 with no value). Over amorphous materials of all sorts, they were 1% high and 2% for 50 bond lengths, and 1% high and 13% for 53 coordination numbers. No formation energy or thermal conductivity was compared.", "properties": {"density": {"bar": "met", "least_change_taken_as_resolved": "12%"}, "Young's modulus": {"bar": "missed, with an error in a change of 21% (23% among films), against a bar of 11% and 64% for predicting no change", "least_change_taken_as_resolved": "26%"}, "refractive index": {"bar": "missed, with an error in a change of 4.1% among films, against a bar of 3.5% and 19% for predicting no change", "least_change_taken_as_resolved": "7%"}, "dielectric constant κ": {"bar": "missed, with an error in a change of 37% (45% among films), against a bar of 15% and 90% for predicting no change", "least_change_taken_as_resolved": "57%"}, "Tauc gap": {"bar": "missed, with an error in a change of 23%, against a bar of 9% and 39% for predicting no change", "least_change_taken_as_resolved": "26%"}, "mean bond length": {"bar": "missed, with an error in a change of 2.7% among films, against a bar of 2% and 22% for predicting no change", "least_change_taken_as_resolved": "4%"}, "mean coordination number": {"bar": "missed, with an error in a change of 13% (15% among films), against a bar of 10% and 69% for predicting no change", "least_change_taken_as_resolved": "17%"}}}, "atoms_in_the_cell": {"Hf": 17, "O": 66, "Ti": 16}, "density_g_per_cm3": 7.082, "youngs_modulus_gpa": 112.913, "mean_coordination": 6.121, "mean_bond_length_angstrom": 2.03, "formation_energy_ev_per_atom": -3.518, "static_dielectric_constant": 25.34, "refractive_index": 2.283, "tauc_gap_ev": 4.149, "bulk_modulus_gpa": 112.75, "shear_modulus_gpa": 42.35, "electronic_dielectric_constant": 4.976, "hse06_gap_between_levels_at_gamma_ev": 4.331, "failures": [], "structure_from_the_learned_potential": {"cubic_cell_side_angstrom": 10.459, "positions_angstrom": {"Hf": [[3.418, 2.841, 5.111], [2.78, 2.954, 8.281], [9.4, 2.468, 2.554], [1.443, 0.107, 3.618], [8.626, 5.019, 4.697], [4.774, 0.805, 10.153], [8.703, 9.002, 8.13], [1.366, 0.248, 10.106], [9.783, 2.984, 9.887], [4.477, 5.528, 0.154], [7.231, 2.845, 7.97], [1.65, 10.087, 6.793], [1.934, 5.335, 5.957], [10.072, 2.641, 6.077], [2.574, 2.604, 1.632], [2.345, 7.638, 9.148], [10.273, 5.633, 8.342]], "O": [[3.596, 4.342, 9.432], [9.071, 8.912, 10.337], [3.884, 6.628, 5.634], [2.635, 1.866, 3.541], [9.018, 7.017, 4.675], [9.236, 2.212, 7.921], [2.639, 9.373, 5.02], [10.069, 0.658, 3.064], [1.615, 6.466, 7.566], [6.625, 2.371, 9.932], [7.997, 3.56, 5.992], [0.762, 6.388, 2.06], [3.157, 4.588, 1.621], [0.572, 3.027, 1.336], [3.451, 1.136, 6.222], [9.261, 7.908, 2.283], [10.274, 4.896, 6.334], [3.02, 8.982, 7.793], [5.345, 10.016, 8.568], [5.93, 4.487, 1.399], [6.87, 8.046, 8.736], [1.423, 8.769, 2.684], [8.498, 3.662, 0.895], [0.092, 9.149, 4.73], [6.481, 1.509, 6.603], [8.543, 4.441, 8.708], [3.46, 7.26, 3.062], [5.753, 8.283, 3.861], [0.675, 0.965, 5.535], [0.837, 3.839, 8.951], [4.26, 6.965, 8.902], [4.081, 9.718, 2.65], [8.338, 9.588, 6.289], [6.709, 7.114, 1.74], [1.239, 8.746, 0.164], [6.659, 5.772, 4.671], [1.659, 3.218, 6.37], [8.876, 6.944, 7.757], [10.036, 3.568, 4.144], [7.875, 1.315, 1.672], [3.197, 7.1, 0.631], [6.21, 4.544, 7.537], [6.23, 10.098, 0.873], [5.057, 9.222, 6.201], [5.328, 3.464, 4.994], [2.798, 1.893, 10.205], [0.792, 6.49, 9.86], [6.407, 5.751, 9.907], [4.561, 1.885, 8.379], [1.303, 6.519, 4.477], [8.593, 1.46, 4.943], [8.362, 5.57, 2.758], [5.904, 0.923, 3.924], [9.951, 1.031, 10.392], [7.824, 0.211, 8.997], [1.843, 0.571, 1.605], [1.659, 1.091, 8.225], [2.662, 4.489, 4.142], [7.492, 3.19, 3.284], [6.095, 6.82, 6.909], [7.746, 9.406, 3.442], [3.686, 4.324, 6.696], [3.425, 9.757, 10.411], [8.929, 6.275, 0.015], [0.299, 9.258, 8.052], [4.818, 2.021, 1.416]], "Ti": [[7.44, 7.381, 3.364], [7.194, 6.138, 8.33], [6.829, 2.301, 4.739], [5.017, 0.489, 6.994], [10.162, 7.473, 0.695], [2.347, 5.841, 2.798], [7.584, 5.577, 1.098], [5.929, 9.955, 2.791], [2.913, 8.722, 1.576], [8.929, 10.123, 4.677], [6.564, 2.757, 1.307], [0.071, 7.602, 3.639], [4.059, 8.208, 4.688], [5.361, 5.331, 5.988], [8.121, 10.439, 0.248], [5.181, 8.231, 7.887]]}}, "structure_relaxed_by_dft": {"cubic_cell_side_angstrom": 10.442, "positions_angstrom": {"Hf": [[3.411, 2.829, 5.097], [2.769, 2.961, 8.266], [9.374, 2.465, 2.537], [1.45, 0.122, 3.596], [8.622, 5.031, 4.715], [4.734, 0.779, 10.11], [8.7, 8.985, 8.126], [1.334, 0.238, 10.072], [9.783, 2.989, 9.877], [4.473, 5.523, 0.175], [7.25, 2.838, 7.96], [1.658, 10.08, 6.766], [1.95, 5.341, 5.939], [10.064, 2.635, 6.056], [2.576, 2.594, 1.606], [2.345, 7.646, 9.135], [10.277, 5.615, 8.305]], "O": [[3.631, 4.31, 9.438], [9.05, 8.897, 10.321], [3.876, 6.612, 5.632], [2.619, 1.882, 3.52], [8.992, 7.034, 4.679], [9.244, 2.203, 7.907], [2.641, 9.371, 4.984], [10.051, 0.658, 3.052], [1.633, 6.45, 7.559], [6.597, 2.351, 9.907], [7.991, 3.55, 5.989], [0.746, 6.374, 2.055], [3.16, 4.578, 1.624], [0.568, 3.025, 1.315], [3.441, 1.111, 6.185], [9.238, 7.894, 2.288], [10.263, 4.889, 6.311], [3.031, 8.935, 7.733], [5.334, 10.003, 8.54], [5.917, 4.463, 1.41], [6.867, 8.04, 8.725], [1.423, 8.748, 2.682], [8.473, 3.642, 0.893], [0.093, 9.15, 4.721], [6.488, 1.506, 6.605], [8.554, 4.431, 8.71], [3.466, 7.241, 3.068], [5.733, 8.305, 3.85], [0.695, 0.97, 5.506], [0.862, 3.838, 8.934], [4.259, 6.962, 8.917], [4.074, 9.714, 2.609], [8.344, 9.573, 6.28], [6.678, 7.073, 1.765], [1.219, 8.728, 0.183], [6.655, 5.781, 4.682], [1.673, 3.219, 6.342], [8.874, 6.936, 7.761], [10.004, 3.555, 4.132], [7.829, 1.295, 1.686], [3.171, 7.082, 0.641], [6.225, 4.538, 7.531], [6.191, 10.082, 0.844], [5.064, 9.202, 6.187], [5.325, 3.471, 5.004], [2.779, 1.868, 10.171], [0.783, 6.492, 9.832], [6.401, 5.732, 9.911], [4.536, 1.867, 8.351], [1.299, 6.513, 4.469], [8.587, 1.463, 4.942], [8.368, 5.548, 2.774], [5.856, 0.936, 3.953], [9.918, 1.04, 10.389], [7.806, 0.212, 8.98], [1.84, 0.561, 1.585], [1.664, 1.09, 8.192], [2.686, 4.492, 4.139], [7.462, 3.164, 3.27], [6.08, 6.813, 6.917], [7.719, 9.412, 3.42], [3.692, 4.307, 6.693], [3.381, 9.705, 10.335], [8.892, 6.277, 0.031], [0.32, 9.259, 8.075], [4.779, 1.999, 1.406]], "Ti": [[7.414, 7.37, 3.376], [7.187, 6.14, 8.344], [6.814, 2.314, 4.744], [5.013, 0.493, 6.964], [10.158, 7.452, 0.7], [2.35, 5.832, 2.798], [7.586, 5.539, 1.115], [5.921, 9.977, 2.783], [2.898, 8.702, 1.566], [8.911, 10.119, 4.659], [6.519, 2.727, 1.298], [0.065, 7.6, 3.64], [4.058, 8.201, 4.69], [5.353, 5.314, 6.006], [8.089, 10.413, 0.25], [5.159, 8.219, 7.871]]}}, "run_times": ["melt and quench on the learned potential PET-MAD-S 1.6 (with VASP's single points, to correct its pressure), 4 runs (99 atoms): 5,381 to 6,825 s each on 4 vCPUs (AMD EPYC, Intel Xeon).", "r²SCAN+rVV10 relaxation in VASP, 6 runs (99 to 102 atoms): 677 to 2,479 s each on 16 vCPUs (AMD EPYC).", "r²SCAN response to a field in VASP, 4 runs (99 to 102 atoms): 1,191 to 2,645 s each on 16 vCPUs (AMD EPYC, Intel Xeon).", "r²SCAN+rVV10 force constants in VASP, 4 runs (99 to 102 atoms): 736 to 1,477 s each on 16 vCPUs (AMD EPYC, Intel Xeon).", "r²SCAN+rVV10 elastic constants in VASP, 5 runs (99 to 102 atoms): 1,057 to 3,482 s each on 16 vCPUs (AMD EPYC, Intel Xeon).", "HSE06 levels in VASP, 4 runs (99 to 102 atoms): 212 to 363 s each on 16 vCPUs (AMD EPYC, Intel Xeon).", "r²SCAN optical spectrum in VASP, 4 runs (99 to 102 atoms): 498 to 847 s each on 16 vCPUs (AMD EPYC, Intel Xeon).", "r²SCAN+rVV10 elastic constants in VASP, with no result: 1,306 s on 16 vCPUs (AMD EPYC).", "melt and quench on the learned potential PET-MAD-S 1.6, 2 runs (102 atoms): 5,713 to 10,326 s each on 4 vCPUs (Intel Xeon)."]}